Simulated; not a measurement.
{"formula": "K3Hg4F12", "space_group": "Im-3", "property": "relaxed structure and formation energy", "method": {"name": "r²SCAN", "program": "dft", "known_error": "On oxides and halides in our tests, it missed measured formation enthalpies by 0.07 eV per atom and volumes by 1% on average. Its competing phases and elements may have used any of our builds. Put on one zero, their energies agreed within 0.13 meV per atom in nine of ten, but about one magnetic run in fifty ended in another state."}, "notes": ["A learned potential took the relaxation's first steps, and DFT finished it. No distortion of lower symmetry was looked for, except any that an order of spins or orbitals brings, so the crystal may be unstable against one.", "The values with spin–orbit coupling rest on a further run, with no atom moved. All the others leave it out.", "The hull is built from a list of measured and predicted phases of these elements, in the same method. Most of those were relaxed by a learned potential and then loosely by DFT, which in a few left the potential's cell as it was.", "The states at the Fermi level are averaged over about 0.1 eV.", "The formation energy is relative to bcc K, solid Hg and F₂ molecules.", "Our list of phases has no other structure of this formula, so none was compared."], "caution": "Some of these results are doubtful; see the notes after them.", "values": {"formation_energy_eV_per_atom": -1.995, "energy_above_hull_meV_per_atom": 17, "cohesive_energy_eV_per_atom": 2.78, "band_gap_eV": 0.0, "states_at_fermi_level_per_eV_per_atom": 0.3, "unenhanced_sommerfeld_coefficient_mJ_per_K2_per_mol_of_atoms": 0.7, "density_g_per_cm3": 5.57, "volume_Å3_per_atom": 18.0, "magnetic_order": "none", "formation_energy_with_spin_orbit_eV_per_atom": -1.99, "band_gap_with_spin_orbit_eV": 0.0, "states_at_fermi_level_with_spin_orbit_per_eV_per_atom": 0.3, "dimensions_of_bonding": 3, "is_polar": false, "nearest_neighbours_Å": {"Hg–F": 2.25, "K–F": 2.71}, "neighbours": {"K": "8 F (4 at 2.71 and 4 at 2.97 Å) [4 more F at 3.53 Å]", "Hg": "6 F at 2.25 Å [HgF₆ octahedron, angles 83 to 97°]", "F": "2 Hg at 2.25 Å (157° apart) and 2 K at 2.71 and 2.97 Å"}, "shortest_distances_of_other_pairs_Å": {"K–Hg": 3.82}, "lowest_mixture_of_other_formulas": [{"formula": "KHgF3", "space_group": "Pmma", "share_of_atoms": 0.526, "formation_energy_eV_per_atom": -2.177, "structure_is_from": "Alexandria"}, {"formula": "KHgF4", "space_group": "I4/mcm", "share_of_atoms": 0.316, "formation_energy_eV_per_atom": -1.938, "structure_is_by_analogy": true}, {"formula": "HgF2", "space_group": "Fm-3m", "share_of_atoms": 0.158, "formation_energy_eV_per_atom": -1.614, "structure_is_from": "the Materials Project"}], "energy_above_that_mixture_meV_per_atom": 17}, "structure": {"cell": {"a": 8.811}, "sites": [["K", "6b", 0, 0.5, 0.5], ["Hg", "8c", 0.25, 0.25, 0.25], ["F", "24g", 0, 0.231, 0.2975]], "relaxed_in": "r²SCAN", "before_relaxation": {"source": "a calculated one from the Alexandria database", "space_group": "Im-3", "cell": {"a": 8.965}, "sites": [["K", "6b", 0, 0.5, 0.5], ["Hg", "8c", 0.25, 0.25, 0.25], ["F", "24g", 0, 0.2279, 0.2977]]}}, "notes_on_the_results": {"notes": ["Through its 6 F, Hg shares corners with 6 Hg (Hg–F–Hg 157°). That count leaves out K.", "The relaxed crystal is itself among the listed phases, one from Alexandria.", "No lower state came from starting with parallel spins.", "By the formula's charges, there are holes on its Hg or its anions, which r²SCAN may spread too far. So the real crystal may have moments or a gap, as most other salts with such holes do in our calculations."]}, "run_times": {"relaxation_and_ground_state": ["The learned potential PET-MAD, first guess at the structure, which DFT may not use (19 atoms): 23 s on 4 vCPUs (AMD EPYC).", "r²SCAN single point, 5 runs (19 atoms): from 15 s (3×3×3 k-mesh, spin-polarised) to 42 s (256 k-points) on 4 vCPUs (Intel Xeon), summing to 2.0 min.", "r²SCAN relaxation (19 atoms, 5×5×5 k-mesh, 5 steps): 5 s on 16 vCPUs (AMD EPYC).", "r²SCAN single point with band energies (19 atoms, 5×5×5 k-mesh, bands at 59 k-points): 20 s on 16 vCPUs (Intel Xeon).", "r²SCAN single point with density of states (19 atoms, 4×4×4 k-mesh, 8×8×8 k-mesh for the density of states): 5 s on 16 vCPUs (AMD EPYC).", "r²SCAN+SOC single point with density of states (19 atoms, 4×4×4 k-mesh, 8×8×8 k-mesh for the density of states): 25 s on 16 vCPUs (Intel Xeon).", "Together these used 24 vCPU-minutes."]}}